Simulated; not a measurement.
{"formula": "Hf3Pd2Zn7", "space_group": "R-3m", "property": "orbital make-up of the electronic states", "method": {"name": "r²SCAN, with Löwdin's projections of the states", "program": "our DFT code", "known_error": "In our tests on 61 crystals, our DFT code and VASP agreed within 0.05 eV on a centre and 1 point on a share nine times in ten, but another choice of orbitals often changes a share by 10 to 60% of itself, and typically moves a centre by 0.1 eV, or by 0.3 for an early metal's d and 0.7 for a metal's p."}, "notes": ["Our DFT code projects the states on free atoms' orbitals, made orthogonal by Löwdin's method, and our own script averages over energy, so counts and shares are approximate.", "A shell's centre is the mean energy of the middle 80% of its filled states, over all its element's atoms, and its marks are the means around their 10% and 90% points. Its count includes its share of the bonds, so a formally empty shell has one too.", "In our tests against measurement (in arXiv:1505.05245 and arXiv:2007.11150), r²SCAN put the d states of Zn and Cd 1.6 to 3.2 eV too high.", "Energies are from the Fermi level, and states are counted down to −12 eV, or −17 for Hf 5d and Zn 3d. A shell may have gaps between its marks, so its centre is a mean and needn't be a level. Weight in a distant band can pull a mark far out, and the centre too.", "Densities of states are of both spins, and are converged to about 5%, except beside narrow peaks and in dips. Those at the Fermi level are averaged over about 0.1 eV, so beside a steep edge they take in its tail.", "The rest of the states lies in shells that aren't named, such as most elements' outer s, or in no orbital, as between the atoms. Most metals' empty p shells aren't projected on, so their neighbours' counts and shares take in part of that weight.", "These states are calculated without spin–orbit coupling, which would split Hf 5d.", "The remaining notes are on the crystal's structure and ground state.", "r²SCAN can give a metal moments that are too large, or that the real one lacks, and can choose the wrong order."], "structure": {"cell": {"a": 5.115, "c": 25.202}, "sites": [["Hf", "3a", 0, 0, 0], ["Hf", "6c", 0, 0, 0.1448], ["Pd", "6c", 0, 0, 0.3344], ["Zn", "3b", 0, 0, 0.5], ["Zn", "18h", 0.1641, 0.8359, 0.2489]], "relaxed_in": "r²SCAN", "starting_structure": "a calculated one from the Alexandria database"}, "values": {"filled_shells": {"Hf 5d": {"electrons_per_atom": 3.4, "centre_eV": -1.93, "lower_mark_eV": -6.0, "upper_mark_eV": -0.3}, "Pd 4d": {"electrons_per_atom": 9.4, "centre_eV": -3.37, "lower_mark_eV": -5.1, "upper_mark_eV": -1.9}, "Zn 3d": {"electrons_per_atom": 9.9, "centre_eV": -7.5, "lower_mark_eV": -8.1, "upper_mark_eV": -6.9}}, "states_at_the_fermi_level_per_eV_per_atom": 0.53, "mean_states_per_eV_per_atom_in_ranges_from_the_fermi_level": {"−1.5 to 0 eV": 0.56, "−0.3 to 0 eV": 0.54, "0 to 0.3 eV": 0.56, "0 to 1.5 eV": 0.4}, "shares_at_the_fermi_level_percent": {"Hf 5d": 58, "Pd 4d": 7, "Zn 3d": 2, "the rest": 34}, "states_at_the_fermi_level_per_eV_per_atom_of_its_element": {"Hf 5d": 1.23, "Pd 4d": 0.21, "Zn 3d": 0.017}}, "ground_state": {"method": "r²SCAN", "program": "our DFT code", "energy_above_hull_meV_per_atom": 52, "magnetic_order": "ferromagnetic"}, "notes_on_the_results": {"notes": ["Within 1.5 eV of the Fermi level the density of states, per eV and atom and averaged over about 0.1 eV, is highest (0.70) at −0.70 eV. Within 1.5 eV of the Fermi level it is lowest (0.19) at +1.25 eV."]}, "run_times": {"this_property": ["Our DFT code, r²SCAN single point with density of states (12 atoms, 8×8×8 k-mesh, 15×15×15 k-mesh for the density of states, spin-polarised): 2.5 min on 16 vCPUs (Intel Xeon)."]}}